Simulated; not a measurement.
{"formula": "Y4CoBi", "space_group": "C2/c", "property": "magnetic ordering temperature, exchange couplings and magnons", "method": {"name": "r²SCAN linear response, with a classical Monte Carlo", "program": "The DFT code and UppASD 6.0.2"}, "notes": ["The spins are turned slightly, with all the electrons free to relax, and the energy is mapped on E = −Σ J e·e over pairs of unit vectors, so a positive J favours parallel spins.", "The response is on a k-mesh of 288 points, with 132 empty bands and a smearing of 0.1 eV.", "The Curie–Weiss temperature is much rougher than an ordering temperature, and can have the wrong sign where couplings compete.", "A coupling's neighbours are the number of such pairs that an atom of its first site has, on average.", "An element's sites are numbered as they come in the structure.", "The values leave out spin–orbit coupling.", "The remaining notes are on the crystal's structure and ground state.", "r²SCAN puts the magnetic metals Cr, Fe and Co too low in energy beside many of their compounds, so one that has been made can seem unstable, most of all where that element is among its competing phases.", "r²SCAN can give a metal moments that are too large, or that the real one lacks, and can choose the wrong order."], "caution": "Some of these results are doubtful; see the notes after them.", "structure": {"cell": {"a": 8.907, "b": 13.364, "c": 6.185, "beta": 114.28}, "sites": [["Y", "8f", 0.1081, 0.17, 0.0671], ["Y", "8f", 0.2265, 0.4283, 0.3482], ["Co", "4e", 0, 0, 0.25], ["Bi", "4e", 0, 0.6251, 0.25]], "relaxed_in": "r²SCAN", "starting_structure": "a calculated one from the Alexandria database"}, "values": {"curie_temperature_K": 290, "mean_field_temperature_K": 432, "curie_weiss_temperature_K": 432, "model_keeps_the_order": true, "magnon_bandwidth_meV": 255, "mean_spins_within_spheres_μB": {"Co": 1.2}, "chief_couplings": [{"pair": "Co–Co", "distance_Å": 3.09, "neighbours": 2, "J_meV": 28.2}, {"pair": "Co–Co", "distance_Å": 6.18, "neighbours": 2, "J_meV": 13.5}, {"pair": "Co–Co", "distance_Å": 7.92, "neighbours": 2, "J_meV": 2.0}, {"pair": "Co–Co", "distance_Å": 7.92, "neighbours": 2, "J_meV": 0.7}, {"pair": "Co–Co", "distance_Å": 8.03, "neighbours": 4, "J_meV": 1.1}, {"pair": "Co–Co", "distance_Å": 8.14, "neighbours": 2, "J_meV": 2.0}, {"pair": "Co–Co", "distance_Å": 8.5, "neighbours": 2, "J_meV": 1.8}, {"pair": "Co–Co", "distance_Å": 9.28, "neighbours": 2, "J_meV": 2.5}]}, "ground_state": {"method": "r²SCAN", "program": "dft", "energy_above_hull_meV_per_atom": 67, "magnetic_order": "ferrimagnetic"}, "notes_on_the_results": {"notes": ["In this calculation it is a metal. The moment on Y2 (0.15 μB) counts as induced, and not as a spin.", "All of one atom's couplings add up to: Co +112 meV. The model fades them out between 7 and 14 Å, and each sum is of the faded ones, though the chief couplings are given whole.", "In the model this order is stable against every small turn, so no spiral, canting or other order lies lower.", "Moments this small change their size as they turn, which the model leaves out, so the temperatures may be wrong by a factor of two or more.", "The magnons are from linear spin-wave theory without anisotropy, and no stiffness is given for the long waves, since it would rest on the net moment, and these spins don't add up to the crystal's. The higher magnons would be broadened by the electrons' spin flips. The model holds these small moments at a fixed size, so its magnons may be far off."]}, "run_times": {"this_property": ["r²SCAN single point (12 atoms, 54 k-points, spin-polarised, light settings): 39 s on 4 vCPUs (Intel Xeon).", "r²SCAN single point with exchange couplings (12 atoms, 288 k-points, spin-polarised): 52 min on 16 vCPUs (Intel Xeon).", "UppASD, classical Heisenberg Monte Carlo temperature scan with the model's ground state and spin waves (2 spins and 64 couplings per cell, supercells of some thousands of spins): 19 s on 16 vCPUs (AMD EPYC).", "Together these used 14 vCPU-hours."]}}